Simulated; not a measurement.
{"formula": "MoMnRh2", "space_group": "I4/mmm", "property": "magnetic moments under pressure", "method": {"name": "r²SCAN, from cells of slightly less and more volume with the shape and atoms relaxed, at 0 K", "program": "dft", "known_error": "In our tests of r²SCAN on three strongly magnetic metals, the net moment's fall with pressure was within 12% of the measured one in two of them, but three times too small in YFe₂, and in 29 crystals whose d ln m/d ln V was 1 or more, another meta-GGA found no magnetic order in half, and typically differed by a factor of two in the rest."}, "notes": ["The remaining notes are on the crystal's structure and ground state.", "r²SCAN can give a metal moments that are too large, or that the real one lacks, and can choose the wrong order."], "values": {"log_moment_slope_with_log_volume": 1.15, "hydrostatic_bulk_modulus_GPa": 215}, "structure": {"cell": {"a": 3.889, "c": 7.471}, "sites": [["Mo", "2a", 0, 0, 0], ["Mn", "2b", 0, 0, 0.5], ["Rh", "4d", 0, 0.5, 0.25]], "relaxed_in": "r²SCAN", "starting_structure": "a calculated one from the Alexandria database"}, "ground_state": {"method": "r²SCAN", "program": "dft", "energy_above_hull_meV_per_atom": 62, "magnetic_order": "antiferromagnetic"}, "notes_on_the_results": {"notes": ["With 2% less and more volume (steps of 0.02 in ln V), and the shape and atoms relaxed, in the same magnetic order, the pressure changes by +4.50 and −4.09 GPa, which is a bulk modulus of 215 GPa. Each 1% of volume changes a by 0.41% and c by 0.18%.", "The integral of the spin density's size, which is 1.23 μB per atom, changes by −2.35% when squeezed and by +2.26% when stretched, so d ln m/d ln V is 1.15."]}, "run_times": {"this_property": ["r²SCAN relaxation in a fixed cell, 7 runs (8 atoms, 810 k-points, spin-polarised, 1 step): 7 to 25 s each on 16 vCPUs, summing to 95 s."]}}